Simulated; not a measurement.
{"formula": "AgCuZnSiTe4", "space_group": "I-4", "property": "point defect", "of": {"defect": "Sr on Ag's site"}, "method": {"name": "DD-RSH-CAM supercell at one k-point, with the atoms held where r²SCAN+rVV10 left them after a search in PBEsol, and corrected for its size", "program": "VASP 6.6.1, with our DFT code for the band gap and the permittivities, and pydefect 0.10.1 for the correction", "known_error": "Seventeen donors' levels were 0.19 eV from measured ones on average, but the six deeper than 0.1 eV were 0.4 off and the worst 1.7."}, "notes": ["Those differ slightly, which adds to the error of any difference between the runs, and can by itself fail a check.", "Charges from +1 to −1 were calculated, in a supercell of 48 atoms whose images lie 11.3 Å apart. There, at one mean-value k-point, away from Γ, VASP relaxed twelve defect structures with PBEsol, and then, with r²SCAN+rVV10, the best at each charge that the defect held. A relaxation stops, often at its first step in the second functional, once it is predicted to gain under 4 meV more in the first or 8 meV in the second, and that gain is counted. One that runs out of steps may have up to 50 meV left. The size correction (after Kumagai and Oba) uses a static permittivity of 11.1 to 11.9 by axis, from our DFT code's perturbation theory with r²SCAN. That functional gives this crystal a direct gap of only 0.48 eV, so the permittivity is a rough one, from a coarse k-mesh that avoids the points of high symmetry.", "Only the nearest neighbours are listed, so longer bonds may be left out.", "A shallow level's depth isn't the hybrid's own, since the model takes its mass and permittivity from the study in r²SCAN.", "The remaining notes are on the crystal's structure and ground state.", "The ground state's two gaps alone don't show whether spin–orbit coupling has inverted the bands.", "r²SCAN+rVV10 puts Cu's and Ag's filled d levels too high, so such a compound's gap is typically 0.6 to 1.1 eV too narrow, and can close.", "With spin–orbit coupling a gap in r²SCAN+rVV10 is usually too narrow, unless the bands are inverted, so it needn't be nearer the real one than the gap without."], "values": {"host_band_gap_eV": 1.17, "stable_charges": [1, 0], "transition_levels": [{"charges": "+1/0", "above_valence_band_eV": 1.15, "below_conduction_band_eV": 0.01, "kind": "shallow donor"}]}, "structure": {"cell": {"a": 6.038, "c": 12.176}, "sites": [["Ag", "2a", 0, 0, 0], ["Cu", "2b", 0, 0, 0.5], ["Zn", "2c", 0, 0.5, 0.25], ["Si", "2d", 0, 0.5, 0.75], ["Te", "8g", 0.228, 0.2461, 0.6266]], "relaxed_in": "r²SCAN+rVV10", "starting_structure": "a calculated one from the Open Quantum Materials Database"}, "ground_state": {"method": "r²SCAN+rVV10", "program": "our DFT code", "energy_above_hull_meV_per_atom": 28, "magnetic_order": "none"}, "notes_on_the_results": {"notes": ["VASP then ran DD-RSH-CAM on three of the defect's structures and on the perfect cell, with the atoms held. Those are the states that were stable in r²SCAN or might become so, and the hybrid hasn't tested any other charge. The valence-band top is the perfect cell's highest level, moved by r²SCAN's step from its k-point to the true top, and the gap of 1.2 eV is DD-RSH-CAM's by our DFT code. These values leave out spin–orbit coupling, which narrows the ground state's gap by 0.17 eV. DD-RSH-CAM's share of exact exchange falls from 100% at short range to 9% at long range, which is the inverse of the crystal's electronic permittivity, and is half way between at 0.4 Å. In our tests DD-RSH-CAM gives Cu₂O its measured gap, but makes those of CuCl, CuBr and CuI 0.5 to 0.8 eV too wide.", "As the Fermi level rises through the gap, the defect's charge goes from +1 to 0. (+1/0) is shallow: no deeper state of its electron was found, and a hydrogen-like model with a calculated band mass of 0.13 free-electron masses binds it by roughly 0.013 eV. No negative state was found to be stable in the gap (though the crossing (+1/−1) lies only 0.12 eV inside the conduction band).", "Counting from the valence-band top, the study from r²SCAN+rVV10's energies, in HSE06's gap of 1.0 eV, has (+1/0) shallow, about 0.013 eV from the conduction-band bottom by a hydrogen-like model.", "At a charge of +1, it has 4 Te at 3.08 Å, where Ag had 4 Te at 2.72 Å.", "In DD-RSH-CAM some of the charge is in a band at a charge of 0, so that state is left out.", "At a charge of −1 the extra electrons spread widely from each of the search's usual starting structures that settled in PBEsol, whose conduction band lies too low. So four distorted starting structures were relaxed again at a k-point where that band lies 0.37 eV higher. The lowest structure that kept those electrons localised was relaxed in r²SCAN+rVV10 at the usual k-point, and kept them there too.", "These further numbers aren't settled. A state at a charge of 0 isn't counted, since some of the charge is in a band. If it is counted, then by DD-RSH-CAM's own states, at +1, 0 and −1, (+1/0) lies 0.19 eV inside the conduction band. The energy of so spread an electron depends on the cell. At its one k-point, the perfect crystal's lowest empty level lies 0.46 eV above the conduction-band bottom, and the electron gains up to 0.16 eV by exchange with itself."]}, "run_times": {"this_property": ["Our DFT code, r²SCAN DFPT permittivity and Born charges with their ground state (8 atoms, 200 k-points, further k-points of its own for the field's response): 10 min on 16 vCPUs (Intel Xeon).", "Our DFT code, RPA@r²SCAN dielectric matrix at one q-point with its ground state (8 atoms, 4 k-points, 926 empty bands, 150 eV screening cutoff): 18 s on 16 vCPUs (AMD EPYC).", "Our DFT code, DD-RSH-CAM single point (8 atoms, 75 k-points): 75 s on 16 vCPUs (AMD EPYC).", "Our DFT code, DD-RSH-CAM's screened stand-in single point with band energies (8 atoms, 75 k-points, bands at 2 k-points): 1.7 min on 16 vCPUs (AMD EPYC).", "Our DFT code, r²SCAN single point, 2 runs (8 atoms): 7 s (4×4×4 k-mesh) and 31 s (200 k-points) on 4 vCPUs (Intel Xeon).", "Our DFT code, r²SCAN single point with band energies, 3 runs (8 atoms): from 6 s (5×5×5 k-mesh, bands at 3 k-points) to 46 s (5×5×5 k-mesh, bands at 97 k-points) on 4 vCPUs, summing to 63 s.", "Our DFT code, HSE06 single point with band energies (8 atoms, 75 k-points, bands at 2 k-points): 2.1 min on 16 vCPUs (AMD EPYC).", "Our DFT code, HSE06 single point (8 atoms, 75 k-points): 58 s on 16 vCPUs (AMD EPYC).", "Our DFT code, r²SCAN DFPT permittivity and Born charges with their ground state (8 atoms, 4×4×4 k-mesh): 3.7 min on 16 vCPUs (AMD EPYC).", "Our DFT code, r²SCAN DFPT Γ-point phonons with their ground state (8 atoms, 4×4×4 k-mesh): 13 min on 16 vCPUs (AMD EPYC).", "pydefect, finite-size charge corrections, 14 runs: 2 to 5 s each on 4 vCPUs (AMD EPYC), summing to 47 s.", "Its runs, timed or not, include those on the perfect crystal, and the semilocal search for the defect's structures."]}}